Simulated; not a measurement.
{"formula": "ScZrPdZn", "space_group": "P4mm", "property": "orbital make-up of the electronic states", "method": {"name": "r²SCAN, with Löwdin's projections of the states", "program": "our DFT code", "known_error": "In our tests on 61 crystals, our DFT code and VASP agreed within 0.05 eV on a centre and 1 point on a share nine times in ten, but another choice of orbitals often changes a share by 10 to 60% of itself, and typically moves a centre by 0.1 eV, or by 0.3 for an early metal's d and 0.7 for a metal's p."}, "notes": ["Our DFT code projects the states on free atoms' orbitals, made orthogonal by Löwdin's method, and our own script averages over energy, so counts and shares are approximate.", "A shell's centre is the mean energy of the middle 80% of its filled states, over all its element's atoms, and its marks are the means around their 10% and 90% points. Its count includes its share of the bonds, so a formally empty shell has one too.", "In our tests against measurement (in arXiv:1505.05245 and arXiv:2007.11150), r²SCAN put the d states of Zn and Cd 1.6 to 3.2 eV too high.", "Energies are from the Fermi level, and states are counted down to −12 eV, or −17 for Sc 3d, Zr 4d and Zn 3d. A shell may have gaps between its marks, so its centre is a mean and needn't be a level. Weight in a distant band can pull a mark far out, and the centre too.", "Densities of states are of both spins, and are converged to about 5%, except beside narrow peaks and in dips. Those at the Fermi level are averaged over about 0.1 eV, so beside a steep edge they take in its tail.", "The rest of the states lies in shells that aren't named, such as most elements' outer s, or in no orbital, as between the atoms. Most metals' empty p shells aren't projected on, so their neighbours' counts and shares take in part of that weight.", "The d shell of Sc is wide enough to take in part of the neighbours' states, so its weight in the filled states and at the Fermi level can be too high."], "structure": {"cell": {"a": 3.32, "c": 6.629}, "sites": [["Sc", "1a", 0, 0, 0], ["Zr", "1a", 0, 0, 0.4978], ["Pd", "1b", 0.5, 0.5, 0.2433], ["Zn", "1b", 0.5, 0.5, 0.7498]], "relaxed_in": "r²SCAN", "starting_structure": "a calculated one from the Alexandria database"}, "values": {"filled_shells": {"Sc 3d": {"electrons_per_atom": 1.9, "centre_eV": -2.02, "lower_mark_eV": -4.7, "upper_mark_eV": -0.3}, "Zr 4d": {"electrons_per_atom": 3.3, "centre_eV": -2.01, "lower_mark_eV": -4.8, "upper_mark_eV": -0.3}, "Pd 4d": {"electrons_per_atom": 9.2, "centre_eV": -3.8, "lower_mark_eV": -4.6, "upper_mark_eV": -2.6}, "Zn 3d": {"electrons_per_atom": 9.9, "centre_eV": -7.32, "lower_mark_eV": -7.4, "upper_mark_eV": -7.2}}, "states_at_the_fermi_level_per_eV_per_atom": 0.61, "mean_states_per_eV_per_atom_in_ranges_from_the_fermi_level": {"−1.5 to 0 eV": 0.65, "−0.3 to 0 eV": 0.49, "0 to 0.3 eV": 0.77, "0 to 1.5 eV": 0.96}, "shares_at_the_fermi_level_percent": {"Zr 4d": 44, "Sc 3d": 28, "Pd 4d": 7, "the rest": 20}, "states_at_the_fermi_level_per_eV_per_atom_of_its_element": {"Sc 3d": 0.69, "Zr 4d": 1.07, "Pd 4d": 0.18, "Zn 3d": 0.009}}, "ground_state": {"method": "r²SCAN", "program": "our DFT code", "energy_above_hull_meV_per_atom": 60, "magnetic_order": "none"}, "notes_on_the_results": {"notes": ["Within 1.5 eV of the Fermi level the density of states, per eV and atom and averaged over about 0.1 eV, is highest (1.32) at +1.15 eV. Within 1.5 eV of the Fermi level it is lowest (0.49) at −0.20 eV."]}, "run_times": {"this_property": ["Our DFT code, r²SCAN single point with density of states (4 atoms, 726 k-points, 4,000-point k-mesh for the density of states): 51 s on 4 vCPUs (Intel Xeon)."]}}